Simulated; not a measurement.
{"formula": "NbCuSi", "space_group": "Pnma", "property": "Bader charges", "method": {"name": "r²SCAN, with Bader's analysis of the density", "program": "our DFT code", "known_error": "In our tests on over 100 crystals, our DFT code's and VASP's mean charges of an element differed by 0.01 e in the median, and by about 0.3 e at most, in perchlorates, where our DFT code's match a calculation with all the electrons."}, "notes": ["A Bader charge is not an oxidation state: in a salt it's usually smaller, and in an alloy it also counts how the atoms share the space.", "Our own script averages the atoms' charges, and gives any maximum of the density on a bond between two like atoms of a non-metal or metalloid to those atoms.", "Electrons between the atoms, as in an electride, count as an atom's unless the density has a maximum there."], "structure": {"cell": {"a": 6.27, "b": 3.686, "c": 7.231}, "sites": [["Nb", "4c", 0.0156, 0.25, 0.1697], ["Cu", "4c", 0.1562, 0.25, 0.571], ["Si", "4c", 0.2813, 0.25, 0.8803]], "relaxed_in": "r²SCAN", "starting_structure": "a calculated one from the Alexandria database"}, "values": {"mean_charges_e": {"Nb": 1.05, "Cu": -0.43, "Si": -0.62}, "mean_basin_volumes_Å3": {"Nb": 14.3, "Cu": 12.5, "Si": 15.0}}, "ground_state": {"method": "r²SCAN", "program": "our DFT code", "energy_above_hull_meV_per_atom": 23, "magnetic_order": "none"}, "notes_on_the_results": {"notes": ["The remaining notes are on the crystal's structure and ground state.", "The crystal lies 23 meV per atom above another structure of this formula, one from OQMD in space group P4/nmm."]}, "run_times": {"this_property": ["Our DFT code, r²SCAN single point with Bader charges (12 atoms, 540 k-points): 1.7 min on 4 vCPUs (Intel Xeon)."]}}